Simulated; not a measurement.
{"property": "capture of carriers at a defect's level", "host": "silicon", "formula": "Si", "space_group": "Fd-3m", "defect": "an interstitial Al", "symbol": "Al_i", "level": "(+2/+1)", "series": ["Capture at the levels of Al_i in silicon", "Capture at the (+2/+1) level of Al_i in silicon, alone and with a neighbouring defect", "Capture at the (+2/+1) level of interstitials in silicon", "Capture at the (+2/+1) level of interstitial Al, in several hosts"], "method": "Every value is calculated by DFT, and not measured, in our plane-wave PAW DFT code. Each is under its method's name: the screened hybrid HSE06; DD-r²SCAN, which is r²SCAN with a share of 1/ε∞ = 0.089 of unscreened exact exchange; the middle-range hybrid HISS; or plain r²SCAN, whose gap is too narrow. The cell has 216 sites, on r²SCAN's lattice, with a shifted 2×2×2 k-mesh and smooth cutoffs centred on 300 eV (HSE06, DD-r²SCAN, HISS and r²SCAN). Each charge's start came from a search of many sites, shapes and spins in r²SCAN and HSE06. HSE06 relaxed those starts. To find two states that a downhill path joins, one charge's structure is then given the other charge and relaxed. Each method relaxed both states at those spins, and followed each along the line through the minima, with closed shells kept unpolarised. Lower electronic states were searched for at both minima's structures, and not at the other points. The points take a looser SCF tolerance than the default, which moved a test's energy by under 0.2 meV. Where the carrier leaves its orbital on the defect, the difference of the two curves is extended as a straight line. Levels have Kumagai and Oba's correction (Phys. Rev. B 89, 195205), and count from that method's own band edges. Cross-sections follow Alkauskas, Yan and Van de Walle (Phys. Rev. B 90, 075202), on each method's anharmonic curves. All take HSE06's electron–phonon coupling with the bands within 26 meV of the edge, uncorrected for the cell's charge, and a point charge's Sommerfeld factor at HSE06's harmonic mean mass. That analysis is by our own code. There is no spin–orbit coupling, dispersion term, vibrational entropy or narrowing of the gap by vibrations.", "lab_check": {"result": "This kind missed most of the marks that were set before it was compared with measurements. Only its levels passed. The figures are HSE06's, mostly for Si, Ge and GaN, and no gate oxide or silicon nitride was checked.", "levels": "Passed in HSE06 and DD-r²SCAN, and missed in the other two. 55 of 57 were found, and missed by 0.13 eV on average (10% of the gap), and by up to 0.67. DD-r²SCAN's missed by 0.13, HISS's by 0.18 and r²SCAN's by 0.28. Differences within a host missed by 0.14 eV, which is 90% of their mean size, though those over 0.2 eV had the right sign in 93% of pairs. The only three in oxides (Ga₂O₃ and ZnO) were all about 0.4 eV too shallow (34 to 71% of their depth). HSE06's gaps of GaN and AlN are 8% too narrow, and the other hybrids' 5 to 16% too wide. Oxides' gaps may be further off.", "relaxation_energies": "Missed. 20 were too large by 0.17 eV on average (53% of the measured mean), as an offset and not a factor, and the other hybrids' were larger still. In GaN about 0.07 eV of that comes from how the measured ones are defined. Changes within a host were good to 28%, and those over 0.1 eV had the right sign in 96% of pairs. Ten phonon energies were 37% too low, largely as they leave out the ions beyond the cell.", "light": "Missed. All 16 energies were too low, by 0.45 eV on average (17%; DD-r²SCAN's missed by 12% and HISS's by 11%) and by up to 1.3 in ZnO, though changes over 0.2 eV within a host all had the right sign. Ten widths in GaN were within 11% on average, but their order was unreliable.", "cross_sections": "Missed badly. 30 of 44 got a value. The 16 that release under three times their relaxation energy were off by a median factor of 10, and by up to 10⁵. The other 14 were off by a median factor of about 6,000, and by up to 10¹⁰ or more, nearly all too low, as were all 7 at attractive centres.", "barriers": "Missed. The cross-sections' own had a value for only 11, which missed by 0.02 eV on average, or as much as their size. Of the 16 classical barriers on the curves, 8 were under 0.1 eV, and the rest were 0.12 to 2.3 eV. So a high barrier or a small cross-section here doesn't show that the real capture is slow."}, "known_error": "A random sample, of 69 levels of 25 defects, was repeated in HSE06 in a cell about twice as large, at one k-point. In gaps over 2 eV the levels moved by 0.3% of the gap on average, the relaxation energies by 1.5% of their mean and the barriers by 5% of theirs. In narrower gaps those were 1.3%, 7% and 27%, the last mostly in a few cases. Cross-sections typically moved under twofold, but at worst by over 10⁵ (in Ge). By the later, fuller set of those repeats, about one in nine distances between the minima, and one in seven Huang–Rhys factors, moved by 10% or more. Searching 26 crossings in all coordinates changed their barriers by about 20% of their mean, and lowered 5 by over 0.1 eV. In a small cell, VASP's HSE06 repeated 172 sums of the two relaxation energies to 0.3% of their mean in the wider gaps, and to 0.5% in the narrower. In one more it ended in another electronic state, and was 55% higher. A barrier that rests on an extended curve is rough. Searching 47 defects again, with three times the random moves, found a state that was over 0.1 eV lower at 5 of their 154 stable charges (3%), all in oxides.", "definitions": "Q is the mass-weighted distance along the straight line from the higher charge's minimum (x = 0) to the lower's (x = 1). A charge's relaxation energy is its energy at the other's structure above its own minimum. Its phonon energy is from the cell's curvature along Q about that minimum, and its Huang–Rhys factor counts the phonons in its relaxation. A barrier on the curves is the least classical energy at which the two states meet, with the carrier at its band's edge. Tunnelling or a crossing off the line can make a real activation energy far lower, and a repulsive centre's field adds to it. Marcus's is (released − λ)²/4λ, for the mean relaxation energy λ, where the two are within twofold. A capture is inverted if it releases more than the final charge's relaxation energy. Light's energies are vertical ones, between the level and that band's edge. They're given where they lie in the gap and both charges keep the carrier on the defect, and don't show that it glows. A width is at half height, for a Gaussian. It takes one vibration along the line for all those in the cell, and so is narrower than they would give wherever soft and stiff ones both take part. A cross-section is for direct capture by many phonons alone, into one final structure, and is the coefficient over √(3kT/m), with the density-of-states mass. It leaves out capture through excited or hydrogen-like states, other vibrations, Auger capture and light, so a real one can be far larger. The carrier is taken to be in its band, though many oxides trap holes by themselves. A host's atom between the sites, with an empty site beside it, has sometimes just swung aside by about 1 Å, with its bonds whole. A small v is a vacancy.", "notes_with_values_in_HSE06_unless_they_name_another_method": ["Some of these results are doubtful; see the notes after them."], "band_gap_eV": {"HSE06": 1.14, "DD-r²SCAN": 1.15, "HISS": 1.42, "r²SCAN": 0.77}, "level_above_valence_band_eV": {"HSE06": 0.2, "DD-r²SCAN": 0.2, "HISS": 0.41, "r²SCAN": -0.03}, "distance_between_the_minima_u½Å": {"HSE06": 0.28, "DD-r²SCAN": 0.27, "HISS": 0.27, "r²SCAN": 0.27}, "longest_move_of_an_atom_Å": {"HSE06": 0.01, "DD-r²SCAN": 0.01, "HISS": 0.01, "r²SCAN": 0.01}, "states": [{"charge": 2, "net_spin_μB": 1, "structure_in_HSE06": "One Al lies between the sites, with 10 Si at 2.48 to 2.77 Å.", "relaxation_energy_eV": {"HSE06": 0.01, "DD-r²SCAN": 0.01, "HISS": 0.01, "r²SCAN": 0.01}, "phonon_energy_meV": {"HSE06": 34, "DD-r²SCAN": 34, "HISS": 35, "r²SCAN": 33}, "Huang_Rhys_factor": {"HSE06": 0.32, "DD-r²SCAN": 0.3, "HISS": 0.31, "r²SCAN": 0.29}}, {"charge": 1, "net_spin_μB": 0, "structure_in_HSE06": "One Al lies between the sites, with 10 Si at 2.49 to 2.76 Å.", "relaxation_energy_eV": {"HSE06": 0.01, "DD-r²SCAN": 0.01, "HISS": 0.01, "r²SCAN": 0.01}, "phonon_energy_meV": {"HSE06": 33, "DD-r²SCAN": 34, "HISS": 35, "r²SCAN": 33}, "Huang_Rhys_factor": {"HSE06": 0.31, "DD-r²SCAN": 0.3, "HISS": 0.3, "r²SCAN": 0.29}}], "electron_capture": {"reaction": "Al_i(+2) + e⁻ → Al_i(+1)", "centre": "attractive", "energy_released_eV": {"HSE06": 0.94, "DD-r²SCAN": 0.94, "HISS": 1.01, "r²SCAN": 0.8}, "barrier_on_the_curves_eV": {"HSE06": "over 2.5", "DD-r²SCAN": "over 2.5", "HISS": "over 2.5", "r²SCAN": "over 2.5"}, "Marcus's_barrier_eV": {"HSE06": "over 2.5", "DD-r²SCAN": "over 2.5", "HISS": "over 2.5", "r²SCAN": "over 2.5"}, "emitted_light_eV": {"HSE06": 0.93, "DD-r²SCAN": 0.93, "HISS": 1.0}, "its_width_at_0_K_eV": {"HSE06": 0.04, "DD-r²SCAN": 0.04, "HISS": 0.05}, "absorbed_light_that_frees_the_carrier_eV": {"HSE06": 0.95, "DD-r²SCAN": 0.95, "HISS": 1.02}, "doubts_on_the_cross_section": "In HSE06 the capture releases over three times its relaxation energy, where one vibration gives far too little, and other routes usually take over. An attractive centre often captures much faster through its hydrogen-like states.", "direct_multiphonon_cross_section_at_300_K_cm²": {"HSE06": "under 1e-24", "DD-r²SCAN": "under 1e-24", "HISS": "under 1e-24", "r²SCAN": "under 1e-24"}, "in_HSE06": {"coupling_eV_per_u½Å": 0.013, "coupling_taken_at": "Al_i(+1)", "Sommerfeld_factor_at_300_K": 15.0}}, "hole_capture": {"reaction": "Al_i(+1) + h⁺ → Al_i(+2)", "centre": "repulsive", "energy_released_eV": {"HSE06": 0.2, "DD-r²SCAN": 0.2, "HISS": 0.41, "r²SCAN": -0.03}, "barrier_on_the_curves_eV": {"HSE06": 0.69, "DD-r²SCAN": 0.8, "HISS": "over 2.5", "r²SCAN": 0.03}, "Marcus's_barrier_eV": {"HSE06": 0.83, "DD-r²SCAN": 0.92, "HISS": "over 2.5", "r²SCAN": 0.03}, "emitted_light_eV": {"HSE06": 0.19, "DD-r²SCAN": 0.19, "HISS": 0.4}, "its_width_at_0_K_eV": {"HSE06": 0.04, "DD-r²SCAN": 0.04, "HISS": 0.05}, "absorbed_light_that_frees_the_carrier_eV": {"HSE06": 0.21, "DD-r²SCAN": 0.21, "HISS": 0.42}, "doubts_on_the_cross_section": "In HSE06 the capture releases over three times its relaxation energy, where one vibration gives far too little, and other routes usually take over. The coupling along the line is very weak, as it is where symmetry forbids it, so other vibrations, or a band just past the edge, may carry the capture.", "direct_multiphonon_cross_section_at_300_K_cm²": {"HSE06": 1.2e-23, "DD-r²SCAN": 6.3e-24, "HISS": "under 1e-24", "r²SCAN": 7.1e-22}, "in_HSE06": {"coupling_eV_per_u½Å": 0.0002, "coupling_taken_at": "Al_i(+2)", "Sommerfeld_factor_at_300_K": 0.042, "coefficient_at_300_K_cm³_per_s": 1.8e-16, "cross_section_cm²": {"150 K": 1.6e-24, "450 K": 4.6e-23}, "its_activation_energy_near_300_K_eV": 0.08}}, "agreement_between_methods": {"the_level_lies": {"in the gap's lower half": "HSE06, DD-r²SCAN and HISS", "outside the gap": "r²SCAN"}, "the_lower_barrier_on_the_curves_is": {"the hole's": "HSE06, DD-r²SCAN and r²SCAN", "neither, within 0.05 eV or both too high": "HISS"}, "the_electron's_capture_is": {"inverted": "HSE06, DD-r²SCAN, HISS and r²SCAN"}, "the_hole's_capture_is": {"inverted": "HSE06, DD-r²SCAN and HISS", "not inverted": "r²SCAN"}, "range_of_λ_among_the_hybrids_as_percent_of_its_mean": 6}, "atoms_in_HSE06": {"orbital_that_takes_the_carrier": "By Löwdin's projections at x = 0.5 and one k-point, which can make like atoms differ, it has 27% on Al1 (mostly s), 5% on Si16 (mostly p), 5% on Si15 (mostly p) and 5% on Si14 (mostly p), and 10% on the half of the atoms that is furthest from the defect.", "bonds_and_near_distances_that_change_most_Å_from_+2_to_+1": ["Si9–Al1 2.768 → 2.762", "Si7–Al1 2.768 → 2.762", "Si8–Al1 2.768 → 2.763", "Si10–Al1 2.768 → 2.763", "Si5–Al1 2.768 → 2.763", "Si6–Al1 2.768 → 2.763"], "columns": "atom | place at x = 0, in Å from the defect's middle | move to x = 1, in Å | moments at x = 0 and 1, in μB", "nearest_atoms": ["Al1 | 0.00 0.00 0.00 | 0.00 0.00 0.00 | 0.17 0.00", "Si1 | 1.43 1.43 1.43 | 0.00 0.00 0.00 | 0.04 0.00", "Si2 | 1.43 -1.43 -1.43 | 0.00 0.00 0.00 | 0.04 0.00", "Si3 | -1.43 -1.43 1.43 | 0.00 0.00 0.00 | 0.04 0.00", "Si4 | -1.43 1.43 -1.43 | 0.00 0.00 0.00 | 0.04 0.00", "Si5 | 0.00 0.00 -2.77 | 0.00 0.00 0.01 | 0.03 0.00", "Si6 | -2.77 0.00 0.00 | 0.01 0.00 0.00 | 0.03 0.00", "Si7 | 0.00 2.77 0.00 | 0.00 -0.01 0.00 | 0.03 0.00", "Si8 | 0.00 0.00 2.77 | 0.00 0.00 -0.01 | 0.03 0.00", "Si9 | 2.77 0.00 0.00 | -0.01 0.00 0.00 | 0.03 0.00", "Si10 | 0.00 -2.77 0.00 | 0.00 0.01 0.00 | 0.03 0.00", "Si11 | -2.73 -2.73 -2.73 | 0.01 0.01 0.01 | 0.00 0.00", "Si12 | -2.73 2.73 2.73 | 0.01 -0.01 -0.01 | 0.00 0.00", "Si13 | 2.73 -2.73 2.73 | -0.01 0.01 -0.01 | 0.00 0.00", "Si14 | 2.80 2.80 2.80 | 0.00 0.00 0.00 | 0.04 0.00", "Si15 | 2.80 -2.80 -2.80 | 0.00 0.00 0.00 | 0.04 0.00", "Si16 | -2.80 -2.80 2.80 | 0.00 0.00 0.00 | 0.04 0.00"]}, "curves_in_HSE06": {"columns": "x | Q in u½Å | the cell's energy in eV above its own minimum, of Al_i(+2) | of Al_i(+1). Brackets mark a point that the curve leaves out, as one charge's electrons are changing their state there or before it, and a dash one that wasn't obtained.", "points": ["-15.59 | -4.37 | 2.600 | 2.888", "-11.45 | -3.21 | 1.401 | 1.624", "-7.51 | -2.11 | 0.601 | 0.757", "-3.63 | -1.02 | 0.140 | 0.224", "0.00 | 0.00 | 0.000 | 0.010", "0.50 | 0.14 | 0.003 | 0.003", "1.00 | 0.28 | 0.011 | 0.000", "4.67 | 1.31 | 0.231 | 0.139", "8.62 | 2.42 | 0.783 | 0.599", "12.66 | 3.55 | 1.684 | 1.398", "16.93 | 4.75 | 2.997 | 2.598"]}, "host_crystal": {"primitive_cell_Å": ["0.0000 2.7221 -2.7221", "-2.7221 -2.7221 0.0000", "0.0000 2.7221 2.7221"], "supercell_matrix": [[-3, -6, -3], [-3, 0, 3], [-3, 0, -3]], "nearest_image_Å": 16.3, "means_over_directions_in_HSE06": {"optical_permittivity": 11.22, "static_permittivity": 11.2}, "masses_of_one_band_and_valley_in_HSE06": {"electron": {"density_of_states": 0.32, "harmonic_mean": 0.26}, "hole": {"density_of_states": 0.57, "harmonic_mean": 0.22}}}, "notes_on_the_results": {"notes_with_values_in_HSE06_unless_they_name_another_method": ["In r²SCAN the level lies outside the gap, so one of the two charges would give up its carrier to a band."]}, "run_times": ["HSE06 relaxation and search for lower electronic states in our DFT code, 3 runs (217 atoms): 25 to 30 s each on one H100.", "HSE06 in our DFT code: both charges' relaxations, the points of both curves, and the searches for lower electronic states (217 atoms): 224 s on one H100.", "HSE06 relaxation of the perfect supercell, and band edges in the primitive cell, in our DFT code (216 atoms): 23 s on one H200.", "HSE06 electron–phonon couplings with the band edges in our DFT code (217 atoms): 229 s on one H100.", "DD-r²SCAN in our DFT code: both charges' relaxations, the points of both curves, and the searches for lower electronic states (217 atoms): 273 s on one H100.", "DD-r²SCAN relaxation of the perfect supercell, and band edges in the primitive cell, in our DFT code (216 atoms): 19 s on one H200.", "HISS in our DFT code: both charges' relaxations, the points of both curves, and the searches for lower electronic states (217 atoms): 223 s on one H100.", "HISS relaxation of the perfect supercell, and band edges in the primitive cell, in our DFT code (216 atoms): 29 s on one H100.", "r²SCAN in our DFT code: both charges' relaxations, the points of both curves, and the searches for lower electronic states (217 atoms): 1,084 s on 32 vCPUs (AMD EPYC).", "r²SCAN relaxation of the perfect supercell, and band edges in the primitive cell, in our DFT code (216 atoms): 36 s on 32 vCPUs (AMD EPYC)."]}